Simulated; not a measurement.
{"formula": "RbNaMgP2O7", "space_group": "Cmc2_1", "property": "Seebeck coefficient against doping and temperature", "of": {"carriers": "electrons"}, "method": {"name": "Boltzmann equation at a constant relaxation time, on r²SCAN's bands with spin–orbit coupling", "program": "The DFT code and BoltzTraP2 26.3.1", "known_error": "In our only tests with gaps over 1 eV in r²SCAN, on three oxides and TiCoSb, whose gaps reach 2.2 eV, it fell short of all 14 measured coefficients, typically by a third. Our checks add no k-points between the lines that a note describes, so a value can occasionally be off by several times what they show, above all where many bands cross near an edge, as in a supercell."}, "notes": ["Each mass is that of one parabolic band with as many electrons and the same conductivity or Seebeck coefficient.", "The values without an axis are for grains of all orientations side by side.", "While one sign of carrier conducts, the coefficient depends on how the relaxation time changes with energy, and not on its length. The second set of values has scattering in proportion to the density of states, which in doped crystals missed measurements by more, nearly always falling short, and sometimes had the wrong sign.", "The highest power factor is sought among the dopings of 10¹⁷ to 10²¹ per cm³ that give the coefficient the carriers' own sign, and leave the Fermi level within 0.5 eV of the gap.", "Doping only moves the Fermi level in the static crystal's bands, which is crude at 10²¹ per cm³. Phonon drag and polarons are left out, and whether the crystal can be so doped or so heated isn't calculated.", "The remaining notes are on the crystal's structure and ground state.", "A real form can lie above another if it is made at high pressure or temperature. DFT can also misrank two forms, as r²SCAN puts rutile above anatase, and hcp Co above bcc.", "The gap in r²SCAN is typically 20 to 30% too narrow, by our tests."], "structure": {"cell": {"a": 5.263, "b": 14.444, "c": 9.746}, "sites": [["Rb", "4a", 0, 0.1011, 0], ["Na", "4a", 0, 0.3611, 0.1942], ["Mg", "4a", 0, 0.1874, 0.4302], ["P", "4a", 0, 0.285, 0.7369], ["P", "4a", 0, 0.4445, 0.9092], ["O", "4a", 0, 0.2725, 0.5835], ["O", "4a", 0, 0.3963, 0.7566], ["O", "4a", 0, 0.4538, 0.38], ["O", "8b", 0.2369, 0.409, 0.9828], ["O", "8b", 0.2404, 0.2489, 0.8049]], "relaxed_in": "r²SCAN", "starting_structure": "a calculated one from the Materials Cloud three-dimensional crystals database, as copied in the data set Massive Atomic Diversity"}, "values": {"net_doping_per_cm3": [1e+18, 1e+19, 1e+20, 1e+21], "seebeck_coefficient_microvolt_per_K": {"300 K": [-419, -227, -76, null], "600 K": [-509, -313, -136, null], "900 K": [-563, -366, -179, null]}, "seebeck_coefficient_with_scattering_by_density_of_states_microvolt_per_K": {"300 K": [-375, -186, -51, null], "600 K": [-463, -268, -99, null], "900 K": [-514, -318, -136, null]}, "seebeck_coefficient_by_axis_microvolt_per_K": {"a": {"300 K": [null, null, -76, null], "600 K": [-509, -313, -135, null], "900 K": [-562, -365, -179, null]}, "b": {"300 K": [-419, -227, -76, null], "600 K": [-509, -313, -135, null], "900 K": [-562, -365, -178, null]}, "c": {"300 K": [null, null, -76, null], "600 K": [null, -314, -136, null], "900 K": [-564, -366, -180, null]}}, "conductivity_over_relaxation_time_1e18_per_ohm_m_s": {"300 K": [0.05, 0.49, 4.8, null], "600 K": [0.048, 0.48, 4.7, null], "900 K": [0.047, 0.47, 4.6, null]}, "conductivity_over_relaxation_time_by_axis_1e18_per_ohm_m_s": {"a": {"300 K": [null, null, 4.7, null], "600 K": [0.047, 0.47, 4.6, null], "900 K": [0.046, 0.46, 4.5, null]}, "b": {"300 K": [0.048, 0.48, 4.7, null], "600 K": [0.047, 0.47, 4.6, null], "900 K": [0.046, 0.46, 4.5, null]}, "c": {"300 K": [null, null, 5.1, null], "600 K": [null, 0.51, 5.0, null], "900 K": [0.05, 0.5, 4.9, null]}}, "fermi_level_above_the_conduction_band_bottom_eV": {"300 K": [-0.06, 0.01, 0.13, null], "600 K": [-0.18, -0.05, 0.12, null], "900 K": [-0.31, -0.13, 0.09, null]}, "conductivity_mass_in_electron_masses": {"300 K": [0.57, 0.57, 0.59, null], "600 K": [0.58, 0.58, 0.6, null], "900 K": [0.6, 0.6, 0.61, null]}, "seebeck_mass_in_electron_masses": {"300 K": [0.56, 0.56, 0.57, null], "600 K": [0.57, 0.57, 0.57, null], "900 K": [0.57, 0.57, 0.57, null]}, "highest_power_factor_over_relaxation_time_1e10_W_per_m_K2_s": {"300 K": 3.1, "600 K": 8.7, "900 K": 16}, "doping_at_that_power_factor_per_cm3": {"300 K": 4e+19, "600 K": 1e+20, "900 K": 2e+20}, "seebeck_coefficient_at_that_power_factor_microvolt_per_K": {"300 K": -129, "600 K": -131, "900 K": -134}, "gap_of_these_bands_eV": 4.87}, "ground_state": {"method": "r²SCAN", "program": "dft", "energy_above_hull_meV_per_atom": 6, "magnetic_order": "none"}, "notes_on_the_results": {"notes": ["The bands have a gap of 4.87 eV, against a gap of 4.87 eV without spin–orbit coupling.", "Within 0.3 eV of their bottom, the conduction bands have minima at Γ (one valley).", "The sums count the calculated bands' states within 1.2 eV of the band edges, with BoltzTraP2's limit on the Fermi function's argument (fd._FD_XMAX) set to 60. For the second set, our script finds the mean squared velocity at each energy in bins of 0.005 meV, on up to eight randomly shifted k-meshes.", "BoltzTraP2 interpolated the bands from 282 k-points that symmetry leaves distinct, and misses further points near the edges by about 1 meV. The crystal's lattice planes lie up to 9.7 Å apart, so each k-point near a band edge was put on a line of 12 across the zone, at right angles to those planes. As a check, the sums were repeated with lines of half as many, and with a Fourier series that is smoother from one line to the next, each time with other random shifts. That changes the given tables of Seebeck coefficients and conductivities by 5% or less, with a coefficient's size taken as at least 86 μV/K and at most 500. Any that it changes by over 5%, or doesn't give, is null, as is an axis's coefficient wherever its conductivity is. So is any mass or power factor that rests on one, or itself changes by over 10%, or whose best doping isn't settled.", "A Seebeck coefficient is also null where the Fermi level would lie over 0.5 eV beyond the gap, which wasn't calculated.", "The remaining notes are on the crystal's structure and ground state.", "The crystal lies 6 meV per atom above another structure of this formula, a measured one (COD 4127085) in space group Pna2_1."]}, "run_times": {"this_property": ["r²SCAN+SOC single point with band energies, 3 runs (24 atoms, 45 k-points): from 31 s (bands at 21 k-points) to 1.7 min (bands at 94 k-points) on 16 vCPUs, summing to 2.7 min.", "r²SCAN+SOC single point with band energies (24 atoms, 45 k-points, bands at 177 k-points): 19 min on 16 vCPUs (Intel Xeon).", "BoltzTraP2, band interpolation and Boltzmann transport, 3 runs (24 atoms, 24 bands): from 23 s (183 irreducible k-points) to 27 s (282 irreducible k-points) on 4 vCPUs (AMD EPYC), summing to 73 s.", "BoltzTraP2, band interpolation and search for valleys (24 atoms, 24 bands, 111 irreducible k-points): 2 s on 4 vCPUs (AMD EPYC).", "Together these used 6.0 vCPU-hours."]}}